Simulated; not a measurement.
{"formula": "Na3Ti2VSe6", "space_group": "C2/m", "property": "relaxed structure and formation energy", "method": {"name": "r²SCAN", "program": "dft", "known_error": "On compounds other than oxides and halides in our tests, it missed measured formation enthalpies by 0.06 eV per atom and volumes by 1.6% on average. Its competing phases and elements may have used any of our builds. Put on one zero, their energies agreed within 0.13 meV per atom in nine of ten, but about one magnetic run in fifty ended in another state."}, "notes": ["A learned potential took the relaxation's first steps, and DFT finished it. No distortion of lower symmetry was looked for, except any that an order of spins or orbitals brings, so the crystal may be unstable against one.", "The hull is built from a list of measured and predicted phases of these elements, in the same method. Most of those were relaxed by a learned potential and then loosely by DFT, which in a few left the potential's cell as it was.", "In our tests the cohesive energies of 22 transition metals missed by 0.4 eV per atom on average, and a compound carries its elements' errors in proportion.", "A label such as Na1 counts that element's sites, in the structure's order.", "Our list of phases has no other structure of this formula, so none was compared.", "r²SCAN can choose the wrong magnetic order, or give one to a crystal that really has none."], "caution": "Some of these results are doubtful; see the notes after them.", "values": {"formation_energy_eV_per_atom": -1.343, "energy_above_hull_meV_per_atom": 0, "cohesive_energy_eV_per_atom": 4.05, "band_gap_eV": 0.19, "gap_is_direct": true, "least_direct_gap_eV": 0.19, "density_g_per_cm3": 4.51, "volume_Å3_per_atom": 21.17, "magnetic_order": "ferromagnetic", "kind_of_order_is_decided_in_this_method": false, "net_moment_μB_per_formula_unit": 4.0, "dimensions_of_bonding": 3, "is_polar": false, "nearest_neighbours_Å": {"Ti–Se": 2.56, "V–Se": 2.63, "Na–Se": 2.89}, "neighbours": {"Na1": "6 Se (2 at 2.89 and 4 at 2.99 Å) [NaSe₆ octahedron, angles 80 to 100°]", "Na2": "6 Se (2 at 2.92, 2 at 2.93 and 2 at 2.97 Å) [NaSe₆ octahedron, angles 78 to 104°]", "Ti": "6 Se (2 at 2.56, 2 at 2.59 and 2 at 2.71 Å) and 1 Ti at 3.46 Å [TiSe₆ octahedron, angles 83 to 95°]", "V": "6 Se (4 at 2.63 and 2 at 2.64 Å) [VSe₆ octahedron, angles 86 to 94°]", "Se1": "2 Ti at 2.56 Å, 1 V at 2.64 Å and 3 Na (1 at 2.89 and 2 at 2.93 Å)", "Se2": "2 Ti at 2.59 and 2.71 Å, 1 V at 2.63 Å and 3 Na (1 at 2.92, 1 at 2.97 and 1 at 2.99 Å)"}, "shortest_distances_of_other_pairs_Å": {"Ti–V": 3.67, "Na–Na": 3.69}, "lowest_mixture_of_other_formulas": [{"formula": "Na4Ti3VSe8", "space_group": "R-3m", "share_of_atoms": 0.667, "formation_energy_eV_per_atom": -1.352, "structure_is_from": "Alexandria"}, {"formula": "Na2TiVSe4", "space_group": "P2/m", "share_of_atoms": 0.333, "formation_energy_eV_per_atom": -1.298, "structure_is_from": "Alexandria"}], "energy_above_that_mixture_meV_per_atom": -9}, "structure": {"cell": {"a": 6.467, "b": 11.383, "c": 7.232, "beta": 107.41}, "sites": [["Na", "2a", 0, 0, 0], ["Na", "4g", 0, 0.3277, 0], ["Ti", "4h", 0, 0.1518, 0.5], ["V", "2d", 0, 0.5, 0.5], ["Se", "4i", 0.2437, 0, 0.7238], ["Se", "8j", 0.2366, 0.3308, 0.7062]], "relaxed_in": "r²SCAN", "before_relaxation": {"source": "a calculated one from the Alexandria database", "space_group": "C2/m", "cell": {"a": 6.441, "b": 11.382, "c": 7.335, "beta": 107.28}, "sites": [["Na", "2a", 0, 0, 0], ["Na", "4g", 0, 0.3266, 0], ["Ti", "4h", 0, 0.1511, 0.5], ["V", "2d", 0, 0.5, 0.5], ["Se", "4i", 0.2471, 0, 0.723], ["Se", "8j", 0.2332, 0.3316, 0.704]]}}, "notes_on_the_results": {"notes": ["Through its 6 Se, each Na shares edges with 6 Na, 4 Ti and 2 V, and corners with 4 Ti and 2 V. Through its 6 Se, Ti shares edges with 6 Na, 3 Ti and 3 V, and corners with 6 Na. Through its 6 Se, V shares edges with 6 Na and 6 Ti, and corners with 6 Na.", "The formation energy is relative to bcc Na, ω-Ti (lower in r²SCAN than its usual form), bcc V and trigonal Se.", "The relaxed crystal is itself among the listed phases, one from Alexandria.", "The magnetic order is undecided, since the lowest states are too close to rank with confidence.", "The gap depends on the order: in r²SCAN and on the same k-points, another state, with opposed spins and no net moment, has a gap that is 0.11 eV wider.", "The band gap is direct, at the zone-boundary point k = (0, 1, 0.5). Both edges of the gap belong to the majority spin. Here k is in the reciprocal axes of the conventional cell.", "Calculated moments can open a gap as narrow as this crystal's in one that is really a metal, as r²SCAN's do in TaSe₂, though a real gap may also be wider."]}, "run_times": {"relaxation_and_ground_state": ["The learned potential PET-OMat, first guess at the structure, which DFT may not use (12 atoms): 14 s on 4 vCPUs (AMD EPYC).", "r²SCAN single point, 6 runs (12 atoms): from 12 s (48 k-points, light settings) to 26 s (36 k-points, spin-polarised) on 4 vCPUs (Intel Xeon), summing to 1.9 min.", "r²SCAN single point, 17 runs (spin-polarised): from 5 s (24 atoms, 30 k-points, light settings) to 34 s (24 atoms, 24 k-points, light settings) on 16 vCPUs, summing to 4.3 min.", "r²SCAN relaxation (12 atoms, 100 k-points, spin-polarised, 7 steps): 45 s on 16 vCPUs (Intel Xeon).", "r²SCAN single point with band energies, 2 runs (12 atoms, 160 k-points, spin-polarised): 30 s (bands at 161 k-points) and 31 s (bands at 15 k-points) on 16 vCPUs (Intel Xeon).", "Together these used 1.8 vCPU-hours."]}}